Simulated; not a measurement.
{"material": "amorphous SiO₂/largely crystalline HfO₂ with an oxide layer of 50% Ge and 50% La", "family": "dipole layers between amorphous silica and largely crystalline hafnia", "design": {"dopant": "Ge", "codopant": "La", "share": 50}, "added_cations_1e14_per_cm2": {"Ge": 3.63, "La": 3.63}, "method": "Learned potentials made this structure. NEP89 quenched the two films, and PET-MAD relaxed them, and then, with every mass set to 25 u, melted the middle of the stack at 5000 K, held it at 3200 K for 4.5 ps, cooled it to 1400 K in 9 ps and then to 100 K, and relaxed it. r²SCAN at 500 eV (PAW, Γ point, dipole correction) then relaxed it for up to 12 steps, towards 0.12 eV/Å. Atoms tagged 0 stayed where the potentials put them, and those tagged 2 moved as one body. The undoped stacks' and crystalline oxides' values were calculated beforehand in the DFT code, with the same PAW files. A threshold shift is the vacuum step of a blank, which is the same stack with a layer of HfO₂, less this stack's.", "check_against_measurements": "This method missed its check: for six elements, differences between mean shifts were 0.32 V off, where 0.25 was allowed and predicting no change gives 0.44. That supports a large change's direction, and not its size. The other quantities are unchecked. No measured shift was compared for Ge.", "limits": "There is no silicon channel, gate metal or fixed charge, and the layer was put at the interface by hand. The potentials have no explicit long-range electrostatics. PET-MAD's energies favour large dipoles more than r²SCAN's do, so it probably exaggerates differences between layers. The slab's free faces can set its gap. The melt's height is fixed by an assumed volume for each oxide, which the added thickness mostly repeats.", "note": "This is one small glass. Its step scatters from glass to glass by 0.6 to 1.2 V, depending on the layer, so only the mean of many is a prediction. A state's shares are as the DFT code divides it among the atoms, and another division would give other shares.", "zero_of_the_shifts": "The blank only adds HfO₂ to HfO₂, which should shift nothing, yet its vacuum step lies 0.26 ± 0.05 V from that of the stack with no layer, for an unknown cause. So the zero of these shifts is unsure by about that much, and those from the blank were mostly more negative than the measured ones.", "threshold_shift_of_all_cells_V": {"mean": -0.325, "standard_error": 0.071, "cells": 128, "mean_from_the_stack_with_no_layer": -0.06}, "r2SCAN": {"vacuum_step_hafnia_less_silica_eV": -0.581, "slab_gap_eV": 3.562, "highest_filled_state_shares": {"O": 0.95, "Si": 0.0, "Hf": 0.04, "Ge": 0.0, "La": 0.0}, "lowest_empty_state_shares": {"O": 0.58, "Si": 0.03, "Hf": 0.05, "Ge": 0.3, "La": 0.04}, "threshold_shift_V": -0.912, "largest_force_left_eV_per_angstrom": 0.1, "dopants": {"Ge": {"effective_coordination_number": 3.85, "oxygen_bond_angstrom": 1.756, "share_of_its_oxygens_on_Si": 0.43, "share_of_its_oxygens_on_Hf": 0.21}, "La": {"effective_coordination_number": 5.93, "oxygen_bond_angstrom": 2.43, "share_of_its_oxygens_on_Si": 0.05, "share_of_its_oxygens_on_Hf": 0.77}}, "Si_O_Si_bridges": 45, "oxygens_on_one_Si": 6, "O_O_bonds": 0}, "HSE06_on_that_structure": {"vacuum_step_hafnia_less_silica_eV": -0.617, "slab_gap_eV": 4.656}, "structure_from_the_learned_potentials": {"cell_angstrom": [10.5, 10.5, 29.0], "elements": "O Si Si O O Si Si O O Si O O Si O O O O O Si O O O O O O O O O Si O O Si O O O Si Si O O O Si O O O Si O O Si O O Si Si Si O Si O O O O Si O O Si Si Si O Si Si O O O O Hf Hf O Hf Hf O O O Hf Hf O O O O O O O O O O Hf O O O Hf Hf Hf O O O O O O Hf O Hf O O O O O O O O O Hf Hf Hf O O O Hf O O O Hf O O Hf Hf Hf O O Hf O O Hf O O Hf O Hf O O O Ge O O O O O Ge O La O Ge La La O La Ge O O O", "tags": "1000101111101001001100001010101011101111000010000101110001101010001001101211121122121222121222211212211122211212112222212111111212112122221111221111111111111111111111", "positions_angstrom": [[10.331, 0.247, 9.656], [2.773, 7.508, 5.904], [5.548, 6.995, 6.708], [3.584, 1.217, 7.649], [2.728, 1.16, 10.419], [3.217, 6.475, 8.414], [10.312, 5.076, 10.414], [2.903, 1.332, 13.284], [4.773, 10.359, 9.57], [5.07, 9.517, 10.935], [8.354, 2.475, 8.979], [2.497, 7.604, 7.503], [2.665, 0.459, 11.903], [8.548, 8.969, 5.746], [0.393, 4.509, 6.482], [10.412, 7.995, 13.302], [6.854, 7.806, 7.22], [10.115, 5.268, 8.845], [3.92, 1.209, 9.257], [5.318, 7.958, 10.557], [9.142, 8.653, 8.316], [6.147, 5.694, 5.946], [2.276, 0.732, 5.516], [8.913, 0.657, 7.283], [1.356, 4.78, 10.915], [10.33, 0.14, 5.138], [1.146, 10.346, 12.111], [8.212, 4.478, 7.19], [0.024, 9.862, 11.036], [4.796, 1.503, 5.366], [9.421, 3.839, 10.945], [2.027, 4.667, 6.436], [2.998, 6.907, 9.945], [9.033, 9.879, 11.7], [4.72, 2.547, 9.706], [0.05, 9.358, 8.736], [5.483, 3.944, 9.454], [3.774, 9.763, 11.909], [6.374, 10.056, 11.745], [0.744, 5.528, 13.414], [6.69, 4.342, 6.647], [7.545, 0.778, 5.022], [4.416, 7.71, 5.752], [2.776, 3.269, 6.026], [7.732, 0.186, 11.138], [5.593, 3.934, 7.789], [2.401, 5.958, 5.468], [9.656, 5.201, 7.298], [9.346, 6.672, 6.687], [7.874, 1.772, 11.494], [8.824, 0.057, 5.751], [1.638, 4.427, 12.459], [9.933, 6.582, 12.847], [0.569, 8.58, 10.104], [1.202, 10.078, 5.844], [2.55, 5.073, 7.924], [4.798, 6.534, 8.068], [9.884, 6.382, 11.247], [4.758, 5.175, 10.236], [6.364, 1.635, 5.779], [6.867, 3.986, 10.293], [6.475, 1.238, 7.362], [8.132, 3.015, 10.485], [3.366, 1.736, 6.133], [7.773, 1.135, 8.345], [0.888, 9.844, 7.434], [4.363, 6.66, 10.795], [8.456, 7.984, 7.012], [6.737, 3.186, 5.534], [4.117, 6.696, 12.381], [7.509, 0.08, 9.53], [1.851, 8.677, 5.25], [4.548, 3.049, 19.795], [4.55, 2.1, 23.552], [6.358, 1.899, 20.17], [8.061, 3.098, 19.866], [1.067, 8.37, 19.828], [2.798, 0.952, 23.976], [7.927, 9.552, 18.247], [6.341, 9.718, 20.349], [2.796, 10.017, 22.448], [6.302, 10.016, 22.447], [8.418, 4.272, 18.178], [4.549, 3.353, 21.97], [9.803, 4.496, 20.3], [6.301, 8.643, 23.917], [9.799, 8.642, 23.928], [8.06, 8.605, 21.965], [4.764, 9.651, 18.318], [2.797, 6.204, 23.977], [1.105, 6.927, 18.333], [4.549, 0.628, 22.161], [9.797, 4.762, 22.453], [8.049, 5.881, 22.157], [6.3, 0.951, 23.975], [2.757, 9.679, 20.201], [8.003, 8.231, 19.872], [4.549, 7.35, 23.549], [2.721, 5.696, 18.793], [1.041, 8.604, 21.965], [8.051, 3.355, 21.968], [9.73, 9.698, 20.339], [2.847, 7.166, 20.17], [0.592, 1.782, 18.094], [1.048, 0.632, 22.16], [2.796, 4.764, 22.455], [4.548, 5.878, 22.162], [1.018, 3.014, 19.86], [6.361, 4.405, 20.173], [6.3, 3.392, 23.923], [0.734, 9.624, 18.234], [8.051, 0.631, 22.156], [6.049, 4.798, 13.424], [9.785, 7.184, 20.097], [1.048, 3.353, 21.973], [2.795, 8.644, 23.916], [6.299, 6.203, 23.975], [8.051, 2.098, 23.55], [6.299, 4.765, 22.452], [4.08, 7.927, 16.144], [4.55, 8.603, 21.965], [9.144, 9.238, 15.701], [4.273, 4.418, 18.311], [6.309, 0.508, 18.724], [6.242, 7.222, 19.737], [1.083, 4.404, 18.372], [8.085, 1.621, 18.183], [8.05, 7.35, 23.548], [7.984, 3.629, 15.088], [9.795, 3.39, 23.926], [9.718, 0.424, 18.755], [7.751, 8.225, 16.48], [1.046, 7.351, 23.549], [2.761, 2.01, 19.824], [9.796, 6.199, 23.977], [9.799, 10.012, 22.45], [9.799, 0.947, 23.978], [1.046, 5.879, 22.161], [4.52, 8.372, 19.838], [4.132, 7.079, 17.948], [4.846, 1.774, 18.157], [9.923, 5.756, 18.609], [2.799, 3.393, 23.928], [1.048, 2.098, 23.555], [5.9, 8.697, 16.011], [0.918, 3.015, 12.769], [10.177, 5.386, 16.252], [1.138, 5.472, 15.326], [4.399, 6.17, 15.148], [0.673, 1.235, 15.134], [1.642, 3.713, 15.343], [8.313, 7.025, 18.073], [2.757, 4.469, 20.387], [4.462, 5.485, 13.584], [2.896, 9.478, 16.018], [2.788, 0.482, 17.982], [3.138, 4.372, 13.071], [7.452, 5.14, 14.48], [0.754, 9.244, 15.011], [6.286, 5.531, 18.018], [7.235, 6.308, 15.768], [9.653, 3.004, 16.414], [1.645, 2.254, 14.166], [8.601, 5.939, 13.43], [1.956, 6.958, 15.548], [9.756, 1.894, 20.206]]}, "structure_after_r2SCAN": {"cell_angstrom": [10.5, 10.5, 29.0], "elements": "O Si Si O O Si Si O O Si O O Si O O O O O Si O O O O O O O O O Si O O Si O O O Si Si O O O Si O O O Si O O Si O O Si Si Si O Si O O O O Si O O Si Si Si O Si Si O O O O Hf Hf O Hf Hf O O O Hf Hf O O O O O O O O O O Hf O O O Hf Hf Hf O O O O O O Hf O Hf O O O O O O O O O Hf Hf Hf O O O Hf O O O Hf O O Hf Hf Hf O O Hf O O Hf O O Hf O Hf O O O Ge O O O O O Ge O La O Ge La La O La Ge O O O", "tags": "1000101111101001001100001010101011101111000010000101110001101010001001101211121122121222121222211212211122211212112222212111111212112122221111221111111111111111111111", "positions_angstrom": [[10.342, 0.224, 9.668], [2.773, 7.508, 5.904], [5.548, 6.995, 6.708], [3.584, 1.217, 7.649], [2.741, 1.08, 10.412], [3.217, 6.475, 8.414], [10.226, 5.031, 10.412], [2.858, 1.19, 13.274], [4.767, 10.27, 9.531], [5.059, 9.421, 10.9], [8.34, 2.466, 8.985], [2.497, 7.604, 7.503], [2.657, 0.339, 11.882], [8.548, 8.969, 5.746], [0.393, 4.509, 6.482], [10.237, 7.738, 13.318], [6.854, 7.806, 7.22], [10.115, 5.268, 8.845], [3.928, 1.141, 9.254], [5.305, 7.853, 10.575], [9.142, 8.653, 8.316], [6.147, 5.694, 5.946], [2.276, 0.732, 5.516], [8.913, 0.657, 7.283], [1.248, 4.739, 10.932], [10.33, 0.14, 5.138], [1.146, 10.223, 12.077], [8.212, 4.478, 7.19], [0.007, 9.79, 11.023], [4.796, 1.503, 5.366], [9.386, 3.761, 10.945], [2.027, 4.667, 6.436], [2.99, 6.865, 9.958], [9.015, 9.809, 11.675], [4.756, 2.462, 9.694], [0.05, 9.358, 8.736], [5.468, 3.887, 9.451], [3.765, 9.654, 11.863], [6.36, 9.973, 11.702], [0.422, 5.191, 13.414], [6.69, 4.342, 6.647], [7.545, 0.778, 5.022], [4.416, 7.71, 5.752], [2.776, 3.269, 6.026], [7.713, 0.124, 11.122], [5.593, 3.934, 7.789], [2.401, 5.958, 5.468], [9.656, 5.201, 7.298], [9.346, 6.672, 6.687], [7.836, 1.705, 11.492], [8.824, 0.057, 5.751], [1.445, 4.215, 12.441], [9.697, 6.341, 12.87], [0.543, 8.523, 10.076], [1.202, 10.078, 5.844], [2.55, 5.073, 7.924], [4.798, 6.534, 8.068], [9.656, 6.271, 11.256], [4.703, 5.099, 10.199], [6.364, 1.635, 5.779], [6.84, 3.944, 10.308], [6.475, 1.238, 7.362], [8.09, 2.958, 10.503], [3.366, 1.736, 6.133], [7.773, 1.135, 8.345], [0.888, 9.844, 7.434], [4.339, 6.564, 10.824], [8.456, 7.984, 7.012], [6.737, 3.186, 5.534], [4.149, 6.515, 12.413], [7.515, 0.057, 9.508], [1.851, 8.677, 5.25], [4.102, 2.12, 19.755], [4.07, 1.103, 23.504], [5.893, 0.926, 20.14], [7.589, 2.138, 19.785], [0.607, 7.423, 19.801], [2.319, -0.045, 23.928], [7.468, 8.622, 18.264], [5.824, 8.749, 20.287], [2.317, 9.02, 22.401], [5.822, 9.019, 22.399], [7.979, 3.35, 18.087], [4.069, 2.356, 21.922], [9.33, 3.521, 20.249], [5.822, 7.646, 23.869], [9.32, 7.645, 23.88], [7.581, 7.608, 21.917], [4.28, 8.618, 18.193], [2.317, 5.207, 23.929], [0.642, 5.986, 18.339], [4.07, -0.369, 22.113], [9.317, 3.765, 22.405], [7.569, 4.884, 22.109], [5.821, -0.046, 23.927], [2.316, 8.714, 20.165], [7.546, 7.28, 19.856], [4.069, 6.354, 23.501], [2.269, 4.755, 18.735], [0.561, 7.608, 21.917], [7.572, 2.358, 21.92], [9.26, 8.748, 20.265], [2.383, 6.192, 20.15], [0.108, 0.851, 17.964], [0.569, -0.365, 22.112], [2.316, 3.767, 22.407], [4.068, 4.881, 22.114], [0.518, 2.081, 19.799], [5.894, 3.43, 20.086], [5.821, 2.396, 23.875], [0.318, 8.69, 18.206], [7.572, -0.366, 22.109], [5.844, 4.367, 13.359], [9.323, 6.222, 20.11], [0.568, 2.356, 21.925], [2.315, 7.647, 23.869], [5.819, 5.206, 23.928], [7.572, 1.101, 23.503], [5.819, 3.768, 22.404], [3.83, 7.397, 16.326], [4.07, 7.606, 21.917], [8.888, 8.651, 15.954], [3.823, 3.474, 18.258], [5.847, -0.44, 18.684], [5.791, 6.252, 19.712], [0.588, 3.458, 18.282], [7.567, 0.673, 18.149], [7.571, 6.354, 23.5], [8.044, 3.092, 14.659], [9.315, 2.393, 23.879], [9.24, -0.534, 18.643], [7.495, 7.43, 16.476], [0.566, 6.354, 23.502], [2.276, 1.102, 19.822], [9.316, 5.202, 23.93], [9.32, 9.016, 22.403], [9.319, -0.05, 23.93], [0.567, 4.882, 22.114], [4.048, 7.372, 19.802], [3.7, 6.144, 17.948], [4.371, 0.814, 18.154], [9.451, 4.851, 18.602], [2.319, 2.396, 23.88], [0.568, 1.101, 23.507], [5.7, 8.025, 16.056], [0.81, 2.74, 12.625], [9.795, 4.754, 16.239], [0.762, 5.005, 15.356], [4.158, 5.755, 15.16], [0.43, 0.824, 14.898], [1.394, 3.302, 15.264], [7.878, 6.139, 18.07], [2.27, 3.526, 20.321], [4.325, 5.202, 13.561], [2.66, 8.921, 15.964], [2.317, -0.397, 18.063], [2.938, 4.218, 13.022], [7.318, 4.607, 14.344], [0.479, 8.805, 15.132], [5.825, 4.652, 17.943], [6.934, 5.519, 15.776], [9.415, 2.322, 16.295], [1.439, 1.93, 14.055], [8.332, 5.806, 13.506], [1.606, 6.453, 15.629], [9.29, 0.924, 20.104]]}, "run_times": ["melt and quench of 2 cells with the learned potential PET-MAD, 64 runs (166 atoms): 2,904 to 7,029 s each on 4 vCPUs (AMD EPYC, Intel Xeon).", "r²SCAN relaxation, 128 runs (166 atoms): 100 to 1,535 s each on 16 vCPUs (AMD EPYC, Intel Xeon).", "HSE06 single point, 4 runs (166 atoms): 404 to 807 s each on 16 vCPUs (AMD EPYC, Intel Xeon)."]}